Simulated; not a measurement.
{"formula": "PdAsO4·H2O", "space_group": "C2/c", "property": "band gap", "method": {"name": "HSE06, without phonons or spin–orbit coupling", "program": "dft", "known_error": "In our one test on a magnet of a 4d or 5d metal HSE06's gap was about 2 eV wider than the measured one, and in 44 magnetic insulators of 3d metals it missed by 0.7 eV on average."}, "notes": ["Whether the gap is direct is judged in the zone of the magnetic cell, which is twice as large as the crystal's primitive cell and folds its bands.", "Excitations within a partly filled d shell can absorb light far below this gap.", "The remaining notes are on the crystal's structure and ground state.", "r²SCAN can choose the wrong magnetic order, or give one to a crystal that really has none."], "values": {"band_gap_eV": 2.84, "gap_type": "direct", "least_direct_gap_eV": 2.84, "sizes_of_the_largest_moments_within_atomic_spheres_μB": {"Pd": 0.61}}, "structure": {"cell": {"a": 7.042, "b": 7.891, "c": 7.551, "beta": 112.17}, "sites": [["Pd", "4c", 0.25, 0.25, 0], ["H", "8f", 0.0841, 0.0385, 0.7009], ["As", "4e", 0, 0.4264, 0.25], ["O", "4e", 0, 0.8869, 0.25], ["O", "8f", -0.0083, 0.3069, 0.4326], ["O", "8f", 0.2191, 0.4564, 0.8352]], "relaxed_in": "r²SCAN", "starting_structure": "a calculated one from the Open Quantum Materials Database"}, "ground_state": {"method": "r²SCAN", "program": "dft", "energy_above_hull_meV_per_atom": 10, "band_gap_eV": 1.3, "magnetic_order": "antiferromagnetic"}, "run_times": {"this_property": ["HSE06 single point with band energies (36 atoms, 3×3×3 k-mesh, bands at 8 k-points, spin-polarised): 61 s on 16 vCPUs (AMD EPYC)."]}}